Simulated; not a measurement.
{"formula": "Al(OH)2Cl·2H2O", "space_group": "C2/c", "property": "lattice thermal conductivity", "of": {"temperature_K": 300}, "method": {"name": "the phonons' Boltzmann equation with three-phonon, four-phonon and isotope scattering, and wave-like tunnelling between branches, on forces from r²SCAN+rVV10", "program": "The DFT code, phono3py 4.13 and FourPhonon 1.3, with our own scripts for the force constants", "known_error": "In our tests near 300 K, some in PBEsol, crystals that were too anharmonic for this method or had imaginary modes came out at 0.3 to 4 times the measured value."}, "notes": ["An element's sites are numbered in the order in which the structure lists them.", "Wavevectors q are in the reciprocal axes of the conventional cell.", "The remaining notes are on the crystal's structure and ground state.", "The gap in r²SCAN+rVV10 is typically 20 to 30% too narrow, by our tests."], "caution": "Some of these results are doubtful; see the notes after them.", "values": {"conductivity_W_per_m_K": null}, "structure": {"cell": {"a": 8.731, "b": 13.146, "c": 5.123, "beta": 124.44}, "sites": [["Al", "4e", 0, 0.0506, 0.25], ["O", "8f", 0.1399, 0.0399, 0.6851], ["O", "8f", 0.1503, 0.1642, 0.2705], ["H", "8f", 0.0906, 0.2166, 0.1055], ["H", "8f", 0.2492, 0.0769, 0.8429], ["H", "8f", 0.268, 0.1502, 0.2961], ["Cl", "4e", 0, 0.6648, 0.25]], "relaxed_in": "r²SCAN+rVV10", "starting_structure": "a measured one from the Crystallography Open Database"}, "ground_state": {"method": "r²SCAN+rVV10", "program": "dft", "energy_above_hull_meV_per_atom": 8, "magnetic_order": "none"}, "notes_on_the_results": {"notes": ["The conductivity isn't settled, since the calculation gives its phonons a mean width of 59.5% of their frequencies, counting none as over 100%, which is too wide for the method, whose limit is 8%. That width may be the method's error, since the crystal has stiff bonds, with phonons up to 3757 cm⁻¹, and where such bonds swing, as in a molecular ion, this method can overstate four-phonon scattering. Without four-phonon scattering, whose calculated rates are unsure once they are so high, the mean width would be 3.9%. The fitted force constants give no imaginary phonon.", "Much of the heat would pass by tunnelling between modes, which this method overestimates in a crystal of weakly bound layers, chains or molecules. The solution itself came to 1.52 W/(m K), as a mean over directions. That and the figures below may be far off, and count as no values. In our tests, crystals that were too anharmonic mostly came out at 0.4 to 0.9 times their measured conductivities, but CuI at 4 times. The force constants were fitted to the forces in 70 randomly displaced supercells, with Born charges found by perturbation theory with r²SCAN.", "By direction, the solution came to 1.70 W/(m K) along a, 1.28 along b and 1.27 along c, and its principal values are 1.26, 1.28 and 2.04. The lowest lies 7° from c. The lowest isn't settled, since much of it is tunnelling between modes, which this method overestimates across weakly bound layers or chains. The middle principal value, 1.28, may be too high, since 88% of it is tunnelling between modes, which this method overestimates across weakly bound chains or molecules.", "The heat capacity is 2.20 MJ/(m³ K). In displacements as large as classical thermal motion's, the cubic forces are 18% of the harmonic ones. The strongest bonds set that figure, which says little of a loosely held atom. Over all the modes, most of which carry little heat, the phonons' widths are on average 59.5% of their frequencies, and would be 3.9% without four-phonon scattering. Four-phonon collisions make 82% of the scattering of those that carry the heat.", "Half of the heat is carried by phonons below 62 cm⁻¹, and nine tenths below 162, in a spectrum that reaches 3757 and whose widest gap runs from 1668 to 3433. Half is carried by free paths of over 1.0 nm, in modes that hold 1.8% of the heat capacity. Half is carried by phonons that are faster than 2.7 km/s, and half by those that live longer than 0.37 ps. These medians follow whichever modes still carry the heat, so more scattering can raise them.", "By frequency, in steps of 25 cm⁻¹ from zero, the shares of the heat are 11, 24, 29, 11, 7, 5, 3, 2, 2 and 1%, with 4% above 250. By branch, counted from the lowest at each wavevector, the first 6 carry 26, 18, 11, 21, 1 and 2%, and the other 66 together 22%.", "These are the 8 modes with the largest shares of the heat on this mesh of 270 wavevectors, each with its number of equivalent wavevectors, its frequency, speed and lifetime, and their joint share: branch 4 at q = (1/5, 0, −1/9), ×2, 59 cm⁻¹, 6.5 km/s, 0.71 ps, 2.9%; branch 4 at q = (1/5, 1/3, −1/9), ×4, 64 cm⁻¹, 5.7 km/s, 0.49 ps, 2.7%; branch 4 at q = (0, 1/3, 0), ×2, 37 cm⁻¹, 4.2 km/s, 1.2 ps, 2.3%; branch 1 at q = (1/5, 0, −1/9), ×2, 20 cm⁻¹, 2.7 km/s, 3.1 ps, 2.2%; branch 4 at q = (0, 0, 1/9), ×2, 49 cm⁻¹, 5.2 km/s, 0.79 ps, 2.1%; branch 4 at q = (1/5, 0, 0), ×2, 47 cm⁻¹, 4.7 km/s, 0.87 ps, 2.0%; branch 1 at q = (1/5, 1/3, 0), ×4, 18 cm⁻¹, 2.9 km/s, 1.2 ps, 1.8%; branch 4 at q = (1/5, 1/3, 0), ×4, 62 cm⁻¹, 4.3 km/s, 0.51 ps, 1.7%. The modes nearest Γ also stand for the longer waves that the mesh misses, so their shares, and those of the lowest frequencies, depend on the mesh. The four-phonon rates are sampled at random, so the lifetime and share of a mode that is scattered mostly that way can be far off.", "It would be 106% higher without four-phonon scattering, the same with one isotope of each element, and the same by relaxation times, which treat every collision as resisting the flow. Tunnelling between modes gives 85% of it, or 1.3 W/(m K), which is left out of the shares of the heat above. In grains of 100 nm, whose walls scatter every phonon, it is 1.52 W/(m K), or 100% as much. That includes 1.3 W/(m K) of tunnelling, which was calculated again with the walls' scattering added to the modes' widths. Of the heat in those grains, tunnelling aside, half is carried below 62 cm⁻¹ and nine tenths below 165, and the lowest three branches carry 54%. Tunnelling isn't calculated again for the mean values without four-phonon scattering and with one isotope of each element, but is held at 1.3 W/(m K).", "By the fitted force constants, the lowest optical mode at Γ is 17 cm⁻¹, with 48% of its kinetic energy on Cl and 44% on O (38% on O2); and the lowest mode of the waves that double the cell, at q = (1/2, 1/2, 0), is 24 cm⁻¹, with 51% of its kinetic energy on O (26% on O2 and 25% on O1), 24% on Cl and 21% on Al. Under 40 cm⁻¹ the fit can be off by tens of cm⁻¹, and can hide a weak instability. A mode can be low because its atoms are heavy, so these shares needn't show which atom is held most loosely.", "At 300 K its phonons are strongly damped. Heat then also shifts their frequencies, which is left out, and can change the value by a third or more. The widths and the four-phonon share may be too high, and the conductivity too low, since the crystal has stiff bonds, with phonons up to 3757 cm⁻¹, and where such bonds swing, as in a molecular ion, this method can overstate four-phonon scattering. Hydrogen's zero-point motion is large, and its effect on the force constants is left out. In our test, r²SCAN gave LiH 1.5 times its measured conductivity, and NaH 3 times a pressed pellet's.", "In its harmonic spectrum, by frozen waves, a mode at Γ or on the zone's boundary is too soft, beside the calculation's noise, to be sure of its frequency or that it's real."]}, "run_times": {"this_property": ["Drawing of randomly displaced supercells: 4 s on 4 vCPUs (Intel Xeon).", "r²SCAN+rVV10 single point, 74 runs: from 5 s (72 atoms, 2×2×2 k-mesh) to 16 s (120 atoms, 4 k-points) on 16 vCPUs, summing to 11 min.", "r²SCAN DFPT permittivity and Born charges with their ground state (24 atoms, 45 k-points, further k-points of its own for the field's response): 12 s on 16 vCPUs (AMD EPYC).", "phono3py and FourPhonon, phonon Boltzmann transport with three-phonon scattering and randomly sampled four-phonon processes, after a fit of force constants to given forces (24 atoms, 270 three-phonon q-points): 6.5 min on 16 vCPUs (AMD EPYC).", "Together these used 4.7 vCPU-hours."]}}